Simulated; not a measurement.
{"formula": "FeTe", "space_group": "P4/nmm", "property": "cell", "units": {"volume": "Å³ per atom", "a": "Å", "c": "Å"}, "notes": ["A calculated cell leaves out zero-point and thermal expansion, unless its method names them.", "The starting structure is a calculated one from the Materials Project, with 4 atoms in the primitive cell.", "Real crystals have extra Fe between the layers, as in Fe₁.₀₅Te. It is left out here.", "The ground states with a U are in PBE+U (U = 3.5 eV on Fe).", "Each ground state has the lowest of a few collinear magnetic orders, which needn't be the real crystal's.", "A method without structure_from relaxed the crystal itself. Its time sums all of its runs on this crystal, with any search of magnetic orders. A method with structure_from starts from that ground state, whose runs its time leaves out, and so does one with relaxed_again_from, which then relaxes the crystal by its own method. Runs on elements and free atoms, which many crystals share, are mostly left out too. Machines differ, so like runs' times can differ severalfold. K-points are counted before symmetry."], "notes_on_several_methods": [{"methods": ["LDA", "AM05", "BLYP", "PBE", "PBEsol", "revPBE", "RPBE", "BEEF-vdW", "optB86b-vdW", "optB88-vdW", "PBE+D3", "rev-vdW-DF2", "revPBE+D3", "rVV10", "vdW-DF-cx", "vdW-DF2", "vdW-DF3-opt2", "MS2", "revTPSS"], "note": "The ground state's runs didn't search the filling of the open d or f shell, so a state of lower energy, perhaps with a gap, may have been missed."}], "caution": "Some of these results are doubtful; see the notes after them.", "calculated": {"the local density approximation": [{"method": "LDA", "program": "our DFT code", "values": {"volume": 20.3, "a": 3.66, "c": 6.062}, "magnetic_order": "antiferromagnetic", "vCPU_hours": 0.81, "longest_run": "Our DFT code, LDA single point (16 atoms, 128 k-points, spin-polarised, light settings): 29 s on 4 vCPUs (AMD EPYC)"}], "GGAs": [{"method": "AM05", "program": "VASP 6.6.1", "values": {"volume": 21.82, "a": 3.691, "c": 6.408}, "magnetic_order": "antiferromagnetic"}, {"method": "BLYP", "program": "our DFT code", "caution": "Some of these results are doubtful; see the notes after them.", "values": {"volume": 57.95, "a": 4.03, "c": 14.272}, "magnetic_order": "antiferromagnetic", "vCPU_hours": 3.5, "longest_run": "Our DFT code, BLYP relaxation (16 atoms, 60 k-points, spin-polarised, 18 steps): 1.8 min on 16 vCPUs (AMD EPYC)", "notes_on_the_results": {"notes": ["Its relaxation moved far from the starting structure, so its bonding may differ from the real crystal's."]}}, {"method": "PBE", "program": "our DFT code", "values": {"volume": 24.24}, "magnetic_order": "antiferromagnetic", "vCPU_hours": 1.5, "longest_run": "Our DFT code, PBE single point with band energies (8 atoms, 448 k-points, bands at 337 k-points, spin-polarised): 23 s on 16 vCPUs (AMD EPYC)"}, {"method": "PBEsol", "program": "our DFT code", "values": {"volume": 20.47, "a": 3.584, "c": 6.374}, "magnetic_order": "ferromagnetic", "vCPU_hours": 0.53, "longest_run": "Our DFT code, PBEsol relaxation (8 atoms, 504 k-points, spin-polarised, 6 steps): 24 s on 16 vCPUs (AMD EPYC)"}, {"method": "revPBE", "program": "our DFT code", "caution": "Some of these results are doubtful; see the notes after them.", "values": {"volume": 36.06}, "magnetic_order": "antiferromagnetic", "vCPU_hours": 2.4, "longest_run": "Our DFT code, revPBE relaxation (8 atoms, 330 k-points, spin-polarised, 12 steps): 59 s on 16 vCPUs (AMD EPYC)"}, {"method": "RPBE", "program": "our DFT code", "caution": "Some of these results are doubtful; see the notes after them.", "values": {"volume": 33.47}, "magnetic_order": "antiferromagnetic", "vCPU_hours": 2.3, "longest_run": "Our DFT code, RPBE relaxation (8 atoms, 150 k-points, spin-polarised, 22 steps): 74 s on 16 vCPUs (Intel Xeon)"}], "GGAs with dispersion forces": [{"method": "BEEF-vdW", "program": "VASP 6.6.1", "values": {"volume": 24.57}, "magnetic_order": "antiferromagnetic"}, {"method": "optB86b-vdW", "program": "VASP 6.6.1", "values": {"volume": 22.0, "a": 3.702, "c": 6.419}, "magnetic_order": "antiferromagnetic"}, {"method": "optB88-vdW", "program": "VASP 6.6.1", "values": {"volume": 22.94, "a": 3.751, "c": 6.524}, "magnetic_order": "antiferromagnetic"}, {"method": "PBE+D3", "program": "our DFT code", "values": {"volume": 20.43, "a": 3.603, "c": 6.296}, "magnetic_order": "ferromagnetic", "vCPU_hours": 1.3, "longest_run": "Our DFT code, PBE+D3 relaxation (8 atoms, 512 k-points, spin-polarised, 5 steps): 57 s on 16 vCPUs (Intel Xeon)"}, {"method": "rev-vdW-DF2", "program": "VASP 6.6.1", "values": {"volume": 21.2, "a": 3.618, "c": 6.479}, "magnetic_order": "ferromagnetic"}, {"method": "revPBE+D3", "program": "our DFT code", "values": {"volume": 19.82, "a": 3.589, "c": 6.153}, "magnetic_order": "ferromagnetic", "vCPU_hours": 1.1, "longest_run": "Our DFT code, revPBE+D3 relaxation (8 atoms, 2,048 k-points, spin-polarised, 5 steps): 45 s on 16 vCPUs (AMD EPYC)"}, {"method": "rVV10", "program": "VASP 6.6.1", "values": {"volume": 23.28, "a": 3.775, "c": 6.534}, "magnetic_order": "antiferromagnetic"}, {"method": "vdW-DF-cx", "program": "VASP 6.6.1", "values": {"volume": 20.54, "a": 3.594, "c": 6.363}, "magnetic_order": "ferromagnetic, undecided"}, {"method": "vdW-DF2", "program": "VASP 6.6.1", "values": {"volume": 26.85}, "magnetic_order": "antiferromagnetic"}, {"method": "vdW-DF3-opt2", "program": "VASP 6.6.1", "values": {"volume": 21.0, "a": 3.613, "c": 6.434}, "magnetic_order": "ferromagnetic"}], "meta-GGAs": [{"method": "LAK", "program": "VASP 6.6.1", "values": {"volume": 28.73}, "magnetic_order": "antiferromagnetic"}, {"method": "MS2", "program": "VASP 6.6.1", "notes": ["In our tests on magnetic metals, MS2's runs in VASP on one structure settled in states up to 0.17 eV per atom apart."], "values": {"volume": 22.54, "a": 3.561, "c": 7.11}, "magnetic_order": "ferromagnetic, undecided"}, {"method": "revTPSS", "program": "VASP 6.6.1", "values": {"volume": 21.25, "a": 3.557, "c": 6.718}, "magnetic_order": "ferromagnetic, undecided"}, {"method": "r²SCAN", "program": "our DFT code", "caution": "Some of these results are doubtful; see the notes after them.", "values": {"volume": 26.7}, "magnetic_order": "antiferromagnetic", "vCPU_hours": 2.5, "longest_run": "Our DFT code, r²SCAN relaxation (16 atoms, 108 k-points, spin-polarised, 11 steps): 78 s on 16 vCPUs (Intel Xeon)"}, {"method": "r²SCAN", "program": "VASP 6.6.1", "caution": "Some of these results are doubtful; see the notes after them.", "values": {"volume": 26.69}, "magnetic_order": "antiferromagnetic"}, {"method": "r²SCAN+D3", "program": "our DFT code", "caution": "Some of these results are doubtful; see the notes after them.", "values": {"volume": 25.21}, "magnetic_order": "antiferromagnetic", "vCPU_hours": 3.1, "longest_run": "Our DFT code, r²SCAN+D3 relaxation (8 atoms, 200 k-points, spin-polarised, 25 steps): 3.4 min on 16 vCPUs (AMD EPYC)", "notes_on_the_results": {"notes": ["D3's coefficients change steeply with this crystal's size, which may have given it a false cell, energy, modulus or magnetic order."]}}, {"method": "r²SCAN+D4", "program": "our DFT code", "values": {"volume": 25.55}, "magnetic_order": "antiferromagnetic", "vCPU_hours": 2.4, "longest_run": "Our DFT code, r²SCAN+D4 relaxation (8 atoms, 200 k-points, spin-polarised, 12 steps): 2.0 min on 16 vCPUs (AMD EPYC)"}, {"method": "r²SCAN+rVV10", "program": "our DFT code", "values": {"volume": 25.14}, "magnetic_order": "antiferromagnetic", "vCPU_hours": 1.8, "H100_GPU_hours": 0.01, "longest_run": "Our DFT code, r²SCAN+rVV10 relaxation (8 atoms, 200 k-points, spin-polarised, 9 steps): 79 s on 4 vCPUs (Intel Xeon 6975P-C)"}, {"method": "r²SCAN+rVV10, at 300 K with vibrations", "program": "Our DFT code; the learned potential PET-OMat; the learned potential PET-MAD", "structure_from": "r²SCAN+rVV10", "calculation": "quasi-harmonic phonons", "magnetic_order_of_its_ground_state": "antiferromagnetic", "notes": ["Learned potentials only chose its wavevectors and screened its stability."], "values": {"volume": 25.53}, "details": {"volume": "and 25.14 without them"}, "vCPU_hours": 29, "longest_run": "Our DFT code, r²SCAN+rVV10 single point (48 atoms, 48 k-points, spin-polarised): 6.7 min on 16 vCPUs (Intel Xeon)"}], "functionals with a Hubbard U": [{"method": "PBE+U", "program": "our DFT code", "caution": "Some of these results are doubtful; see the notes after them.", "values": {"volume": 32.85, "a": 4.423, "c": 6.718}, "magnetic_order": "antiferromagnetic", "vCPU_hours": 2.1, "longest_run": "Our DFT code, PBE+U relaxation (8 atoms, 72 k-points, spin-polarised, 13 steps): 3.5 min on 4 vCPUs (AMD EPYC)"}], "hybrid functionals": [{"method": "B3LYP", "program": "our DFT code", "caution": "Some of these results are doubtful; see the notes after them.", "values": {"volume": 51.48}, "magnetic_order": "antiferromagnetic", "vCPU_hours": 33, "longest_run": "Our DFT code, B3LYP relaxation (4 atoms, 128 k-points, spin-polarised, 22 steps): 72 min on 16 vCPUs (AMD EPYC)"}, {"method": "HSE06+D3", "program": "our DFT code", "caution": "Some of these results are doubtful; see the notes after them.", "values": {"volume": 24.09}, "magnetic_order": "antiferromagnetic", "vCPU_hours": 17, "H100_GPU_hours": 0.0074, "longest_run": "Our DFT code, HSE06+D3 relaxation (8 atoms, 64 k-points, spin-polarised, 12 steps): 28 min on 16 vCPUs (Intel Xeon)", "notes_on_the_results": {"notes": ["D3's coefficients change steeply with this crystal's size, which may have given it a false cell, energy, modulus or magnetic order."]}}, {"method": "HSEsol", "program": "our DFT code", "caution": "Some of these results are doubtful; see the notes after them.", "values": {"volume": 26.35}, "magnetic_order": "antiferromagnetic", "vCPU_hours": 17, "longest_run": "Our DFT code, HSEsol relaxation (8 atoms, 64 k-points, spin-polarised, 7 steps): 36 min on 16 vCPUs (AMD EPYC)", "notes_on_the_results": {"notes": ["Its relaxed structure has space group Cmme, to within 0.1 Å."]}}, {"method": "PBE0", "program": "our DFT code", "caution": "Some of these results are doubtful; see the notes after them.", "values": {"volume": 30.22}, "magnetic_order": "antiferromagnetic", "vCPU_hours": 27, "longest_run": "Our DFT code, PBE0 relaxation (8 atoms, 64 k-points, spin-polarised, 12 steps): 67 min on 16 vCPUs (AMD EPYC)", "notes_on_the_results": {"notes": ["Its relaxed structure has space group Aem2."]}}, {"method": "r²SCAN0", "program": "our DFT code", "caution": "Some of these results are doubtful; see the notes after them.", "values": {"volume": 29.81}, "magnetic_order": "antiferromagnetic", "vCPU_hours": 31, "longest_run": "Our DFT code, r²SCAN0 relaxation (8 atoms, 64 k-points, spin-polarised, 11 steps): 58 min on 16 vCPUs (AMD EPYC)", "notes_on_the_results": {"notes": ["Its relaxed structure has space group Aem2."]}}, {"method": "r²SCANh", "program": "our DFT code", "caution": "Some of these results are doubtful; see the notes after them.", "values": {"volume": 27.46}, "magnetic_order": "antiferromagnetic", "vCPU_hours": 7.4, "longest_run": "Our DFT code, r²SCANh relaxation (4 atoms, 128 k-points, spin-polarised, 6 steps): 8.2 min on 16 vCPUs (AMD EPYC)"}]}, "without_a_value": [{"methods": ["SCAN in VASP"], "why": "Our set-up doesn't run it."}, {"methods": ["OFR2 in VASP"], "why": "It gave no result. The electrons did not reach self-consistency."}, {"methods": ["AFQMC on the volume"], "why": "Our set-up doesn't run it: As it's set up here, AFQMC walks closed shells at one k-point, so it takes only an insulator without moments, and this crystal isn't one."}], "notes_on_the_results": {"notes_on_several_methods": [{"methods": ["BLYP", "revPBE", "RPBE", "r²SCAN", "PBE+U", "B3LYP", "HSEsol", "PBE0", "r²SCAN0", "r²SCANh"], "note": "Its layers, chains or molecules are all but unbound in this functional, so its volume probably depends on where the relaxation stopped."}, {"methods": ["PBE", "revPBE", "RPBE", "BEEF-vdW", "vdW-DF2"], "note": "Its relaxed structure has space group P2_1/m."}, {"methods": ["LAK", "r²SCAN", "r²SCAN+D3", "r²SCAN+D4", "r²SCAN+rVV10", "r²SCAN+rVV10, at 300 K with vibrations", "B3LYP", "HSE06+D3", "r²SCANh"], "note": "Its relaxed structure has space group Cmme."}]}}